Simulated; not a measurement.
{"formula": "MoS2", "space_group": "P6_3/mmc", "property": "point defect", "of": {"defect": "Mg on Mo's site"}, "method": {"name": "HSE06 supercell at one k-point, with the atoms relaxed from where r²SCAN+rVV10 left them after a search in PBEsol, and corrected for its size, with r²SCAN+rVV10's changes of energy in a larger supercell of 114 atoms", "program": "VASP 6.6.1, with our DFT code for the band gap and the permittivities, and pydefect 0.10.1 for the correction", "known_error": "This sort of defect wasn't checked systematically, but donors' levels deeper than 0.1 eV were 0.3 eV from measured ones on average, and anion vacancies' 0.5 eV; those tests had no larger supercell and no relaxation in the hybrid. This method failed a later check on impurities of many sorts, though it would have passed without the cases in Ge. It missed 11 of 52 measured levels, and we allowed at most a fifth. With each missed one put at a band edge, it was off by 17% of the gap on average, and a guess of mid-gap by 24%. That leaves out 54 more, which it hadn't settled or hadn't been run for. Of the 33 in hosts other than Ge it missed 2, and was off by 9%, against that guess's 24%."}, "notes": ["Charges from +2 to −2 were calculated, in a supercell of 54 atoms whose images lie 9.5 Å apart. There, at one mean-value k-point, away from Γ, VASP relaxed 21 defect structures with PBEsol, and then, with r²SCAN+rVV10, the best at each charge that the defect held. A relaxation stops, often at its first step in the second functional, once it is predicted to gain under 4 meV more in the first or 8 meV in the second, and that gain is counted. One that runs out of steps may have up to 50 meV left. The size correction (after Kumagai and Oba) uses a static permittivity of 5.8 to 14.8 by axis."], "caution": "Some of these results are doubtful; see the notes after them.", "structure": {"cell": {"a": 3.173, "c": 12.435}, "sites": [["Mo", "2c", "1/3", "2/3", 0.25], ["S", "4f", "1/3", "2/3", 0.6249]], "relaxed_in": "r²SCAN+rVV10", "starting_structure": "a measured one from the Crystallography Open Database"}, "values": {"host_band_gap_eV": 1.45, "stable_charges": [0, -1, -2], "further_charges_may_be_stable": true, "transition_levels": [{"charges": "0/-1", "above_valence_band_eV": 0.26, "below_conduction_band_eV": 1.2}, {"charges": "-1/-2", "above_valence_band_eV": 0.95, "below_conduction_band_eV": 0.5}], "capture_of_a_carrier": {"charge_before": -2, "captures": "hole", "zero_phonon_line_eV": 0.95, "relaxation_energy_eV": 0.03, "mean_phonon_energy_meV": null, "huang_rhys_factor": null, "classical_barrier_to_nonradiative_capture_eV": null, "emission_peak_if_radiative_eV": 0.93, "emission_width_at_300_K_eV": 0.09}}, "ground_state": {"method": "r²SCAN+rVV10", "program": "our DFT code", "energy_above_hull_meV_per_atom": 0, "magnetic_order": "none"}, "notes_on_the_results": {"notes": ["VASP then relaxed the perfect cell and four of the defect's structures in HSE06, on the same lattice but without dispersion forces. The perfect cell's atoms moved by up to 0.02 Å, which gained 0.19 eV, and the defect's structures were given the same moves beforehand. The valence-band top is the perfect cell's highest level, moved by r²SCAN's step from its k-point to the true top. The gap of 1.45 eV is HSE06's by our DFT code on r²SCAN's structure, less the 0.02 eV by which relaxing narrowed it at the cell's k-point.", "With r²SCAN+rVV10, VASP also relaxed the states that are stable or nearly so in a larger supercell, of 114 atoms whose images lie 13.8 Å apart, and corrected them likewise. That changed their energies by −0.09 eV at 0, −0.12 eV at −1 and −0.20 eV at −2. HSE06 wasn't run in that cell, and its energies at those charges are given the same changes.", "As the Fermi level rises through the gap, the defect's charge goes from 0 to −1, then −2. (0/−1) lies 0.26 eV above the valence-band top and 1.20 eV below the conduction-band bottom. (−1/−2) lies 0.95 eV above the valence-band top and 0.50 eV below the conduction-band bottom. No positive state was found to be stable in the gap.", "Counting from the valence-band top, the study from r²SCAN+rVV10's energies, in HSE06's gap of 1.47 eV on r²SCAN's structure, has (0/−1) at 0.33 eV; (−1/−2) at 0.88 eV.", "At a charge of −2, it has 6 S at 2.48 Å, where Mo had 6 S at 2.39 Å. At a charge of −1, with one unpaired electron and 90% of the atoms' spin on six Mo, it has 6 S at 2.48 Å, where Mo had 6 S at 2.39 Å. At a charge of 0, with two unpaired electrons and 72% of the atoms' spin on four Mo, it has 6 S at 2.47 to 2.50 Å, where Mo had 6 S at 2.39 Å.", "In HSE06 some of the charge is in a band at a charge of +1, so that state is left out.", "The defect's own relaxation in HSE06 gained 0.01 eV at 0, 0.01 eV at −1 and 0.00 eV at −2.", "At a charge of −2 the defect can capture a hole from the valence-band top, which frees 0.95 eV. The atoms then move, by 0.7 amu^½ Å in mass-weighted distance, and give 0.03 eV to phonons, so the emission peaks at 0.93 eV. They relax too little within the cell for the phonons' energy to be told from noise, but by a classical estimate the band is 0.09 eV wide at half its height at 300 K. As it came, that energy is 35 meV, for a Huang–Rhys factor of 0.8, which is only for information. The two states' parabolas cross 8.1 eV up, which is the classical barrier to capture without light. Any error in HSE06's gap passes into these energies. With so little relaxation the barrier can't be told from noise either. In our one test, HSE06 put the emission of C in GaN 0.6 eV too low.", "No charge more negative than −2 was calculated, though it may reach one, so a level may be missing. This Mg has four valence electrons fewer than the Mo that it replaces, so the defect could take electrons as far as a charge of −4, and may well have further acceptor levels. Each charge's spin was chosen at a k-point that splits degenerate levels, and in PBEsol unless another came close there, so a higher one may be the true one. Only the nearest neighbours are listed, so longer bonds may be left out.", "In r²SCAN another spin lay about as low at a charge of 0, −1 and −2. The hybrid wasn't run with that spin, so such a charge may be more stable than it seems here.", "The functionals r²SCAN+rVV10 and HSE06 agree that this defect can turn negative (an acceptor level), and that it is stable at a charge of 0, −1 and −2. A level counts here however deep it is, and needn't dope the crystal. Further charges may be stable in each. Of the levels that can be compared, (−1/−2) differs most: r²SCAN+rVV10 and HSE06 put it 60% and 66% of the way up their gaps, and differ by 6% of the gap. These results aren't independent: the hybrid starts from r²SCAN+rVV10's structures and spins and tries no other charge, and r²SCAN+rVV10 takes HSE06's band edges. The defect wasn't calculated in DD-RSH-CAM.", "Across a series of dopants on Mo's site in this crystal, r²SCAN+rVV10, HSE06 and DD-RSH-CAM agree on the trend of the levels that all three give as values. Among 20 dopants, 224 pairs of those levels have the same charges and lie at least 5% of the gap apart in some functional, and all three put 224 of these pairs in the same order. That leaves out any level that one of them doesn't settle, on which they may agree less. On whether a dopant can turn positive, negative, both or neither anywhere in the gap, they agree for 19 of the 20 whose stable charges all three give.", "The remaining notes are on the crystal's structure and ground state.", "At its size, the gap in r²SCAN+rVV10 is typically 20 to 40% too narrow, by our tests, and can be under half the real one."]}, "run_times": {"this_property": ["Our DFT code, r²SCAN single point, 2 runs (6 atoms): 4 s (98 k-points) and 9 s (432 k-points) on 4 vCPUs (Intel Xeon).", "Our DFT code, r²SCAN single point with band energies, 4 runs (6 atoms): from 7 s (98 k-points, bands at 8 k-points) to 11 s (98 k-points, bands at 79 k-points) on 4 vCPUs (Intel Xeon), summing to 34 s.", "Our DFT code, HSE06 single point with band energies (6 atoms, 243 k-points, bands at 4 k-points): 47 s on 16 vCPUs (Intel Xeon).", "Our DFT code, r²SCAN DFPT Γ-point phonons, permittivity and Born charges with their ground state (6 atoms, 243 k-points, further k-points of its own for the field's response): 12 s on 16 vCPUs (Intel Xeon).", "pydefect, finite-size charge corrections, 28 runs: 1 to 3 s each on 4 vCPUs (AMD EPYC), summing to 59 s.", "Its runs, timed or not, include those on the perfect crystal, and the semilocal search for the defect's structures."]}}